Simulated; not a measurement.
{"formula": "Ba8GaSn2", "space_group": "C2/m", "property": "relaxed structure and formation energy", "method": {"name": "r²SCAN", "program": "dft", "known_error": "On alloys and other crystals with few anions or none in our tests, it missed measured formation enthalpies by 0.05 eV per atom and volumes by 1.5% on average. Its competing phases and elements may have used any of our builds. Put on one zero, their energies agreed within 0.13 meV per atom in nine of ten, but about one magnetic run in fifty ended in another state."}, "notes": ["A learned potential took the relaxation's first steps, and DFT finished it. No distortion of lower symmetry was looked for, except any that an order of spins or orbitals brings, so the crystal may be unstable against one.", "The hull is built from a list of measured and predicted phases of these elements, in the same method. Most of those were relaxed by a learned potential and then loosely by DFT, which in a few left the potential's cell as it was.", "The states at the Fermi level are averaged over about 0.1 eV.", "A label such as Ba1 counts that element's sites, in the structure's order.", "The formation energy is relative to bcc Ba, α-Ga and grey Sn.", "Our list of phases has no other structure of this formula, so none was compared.", "r²SCAN puts grey tin, the reference for Sn, about 0.1 eV per atom too far below white tin, the metal (against the real difference in Mehl et al., arXiv:2010.07168). So a metal's formation energy can be about 0.1 eV too high for each Sn atom, as our fit to measured intermetallics also finds, with a wide scatter. That changes its energy above the hull only where elemental Sn is a competing phase."], "caution": "Some of these results are doubtful; see the notes after them.", "values": {"formation_energy_eV_per_atom": -0.478, "energy_above_hull_meV_per_atom": 33, "cohesive_energy_eV_per_atom": 2.81, "band_gap_eV": 0.0, "states_at_fermi_level_per_eV_per_atom": 0.31, "unenhanced_sommerfeld_coefficient_mJ_per_K2_per_mol_of_atoms": 0.74, "density_g_per_cm3": 4.64, "volume_Å3_per_atom": 45.72, "magnetic_order": "antiferromagnetic", "kind_of_order_is_decided_in_this_method": true, "net_moment_μB_per_formula_unit": 0.0, "dimensions_of_bonding": 3, "is_polar": false, "nearest_neighbours_Å": {"Ba–Ga": 3.5, "Ba–Sn": 3.5}, "neighbours": {"Ba1": "1 Ga at 3.62 Å, 2 Sn at 4.03 Å and 10 Ba at 4.08 to 4.60 Å", "Ba2": "1 Ga at 3.54 Å, 3 Sn (1 at 3.66 and 2 at 3.67 Å) and 7 Ba at 3.92 to 4.47 Å", "Ba3": "3 Sn (1 at 3.50 and 2 at 3.69 Å) and 8 Ba at 3.92 to 4.38 Å", "Ba4": "2 Ga at 3.50 Å, 1 Sn at 3.70 Å and 8 Ba at 3.76 to 4.72 Å", "Ga": "8 Ba (4 at 3.50, 2 at 3.54 and 2 at 3.62 Å) [cube]", "Sn": "9 Ba at 3.50 to 4.03 Å [1 more Ba at 4.63 Å]"}, "lowest_mixture_of_other_formulas": [{"formula": "Ba2Sn", "space_group": "Pnma", "share_of_atoms": 0.545, "formation_energy_eV_per_atom": -0.769, "structure_is_from": "the Materials Project"}, {"formula": "Ba", "share_of_atoms": 0.26}, {"formula": "Ba8Ga7", "space_group": "P2_13", "share_of_atoms": 0.195, "formation_energy_eV_per_atom": -0.468, "structure_is_from": "the Materials Project"}], "energy_above_that_mixture_meV_per_atom": 33}, "structure": {"cell": {"a": 21.67, "b": 5.911, "c": 8.092, "beta": 103.97}, "sites": [["Ba", "4i", 0.0925, 0, 0.4372], ["Ba", "4i", 0.1585, 0, 0.9542], ["Ba", "4i", 0.2902, 0, 0.6962], ["Ba", "4i", 0.4699, 0, 0.1993], ["Ga", "2a", 0, 0, 0], ["Sn", "4i", 0.3087, 0, 0.2786]], "relaxed_in": "r²SCAN", "before_relaxation": {"source": "a calculated one from the Alexandria database", "space_group": "C2/m", "cell": {"a": 21.725, "b": 5.942, "c": 8.108, "beta": 105.65}, "sites": [["Ba", "4i", 0.0931, 0, 0.4342], ["Ba", "4i", 0.1586, 0, 0.9535], ["Ba", "4i", 0.291, 0, 0.6973], ["Ba", "4i", 0.4708, 0, 0.2039], ["Ga", "2a", 0, 0, 0], ["Sn", "4i", 0.3113, 0, 0.2818]]}}, "notes_on_the_results": {"notes": ["DFT often gives a metal weak moments that the real one lacks, so this one's may not be real.", "Its bands and formation energy have no values with spin–orbit coupling, since the further runs for that didn't find the crystal's magnetic state again. Those runs have no gap, with the coupling or without it."]}, "run_times": {"relaxation_and_ground_state": ["The learned potential PET-MAD, first guess at the structure, which DFT may not use (11 atoms): 20 s on 4 vCPUs (AMD EPYC).", "r²SCAN single point, 2 runs (11 atoms): 17 s (24 k-points, spin-polarised) and 18 s (72 k-points, light settings) on 4 vCPUs (AMD EPYC).", "r²SCAN single point, 14 runs (spin-polarised, light settings): from 14 s (11 atoms, 72 k-points) to 1.9 min (22 atoms, 36 k-points) on 16 vCPUs, summing to 8.8 min.", "r²SCAN relaxation, 3 runs (spin-polarised): from 34 s (11 atoms, 200 k-points, 2 steps) to 1.7 min (22 atoms, 100 k-points, 5 steps) on 16 vCPUs (AMD EPYC), summing to 3.0 min.", "r²SCAN single point with band energies (22 atoms, 100 k-points, bands at 92 k-points, spin-polarised): 2.8 min on 16 vCPUs (AMD EPYC).", "r²SCAN single point with density of states, 2 runs (22 atoms, 18 k-points, 144-point k-mesh for the density of states, spin-polarised): 4.6 to 5.7 min each on 16 vCPUs (AMD EPYC).", "r²SCAN+SOC single point with density of states (22 atoms, 18 k-points, 144-point k-mesh for the density of states): 23 min on 16 vCPUs (AMD EPYC).", "Together these used 13 vCPU-hours."]}}